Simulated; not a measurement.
{"formula": "NaBr", "space_group": "Fm-3m", "property": "relaxed structure and ground state", "method": {"name": "HSEsol", "program": "dft", "in_general": "The crystal is relaxed with density functional theory in a plane-wave PAW code, using HSEsol, a hybrid of PBEsol with a quarter of exact exchange at short range, with spin. DFT starts from a learned potential's guess (PET-MAD or PET-OMat) where that lies near the starting structure, and from the starting structure too where the guess goes far. A few collinear magnetic orders are tried wherever a moment survives, and the relaxation keeps the starting symmetry unless such an order lowers it. All this is at 0 K, for perfectly ordered crystals, without zero-point energy, spin–orbit coupling, a Hubbard U or long-range dispersion forces. Here r²SCAN relaxes each crystal first and searches its magnetic orders. HSEsol then relaxes it again on a coarser k-mesh, and its energy is corrected to the usual mesh by the change that r²SCAN shows between the two. In HSE06, where we tested it, that leaves an error of about 2 meV per atom in an insulator, and up to 20 in a metal. Where both functionals give a crystal no moments and a gap of over 0.15 eV, and r²SCAN shows that the coarser mesh displaces its structure, that is corrected in the same way.", "caveats": ["HSEsol keeps HSE06's screening length, which HSE06's authors chose partly by its agreement with 13 solids' measured band gaps, and this crystal may have been among them."]}, "values": {"volume_Å3_per_atom": 25.87, "density_g_per_cm3": 3.3, "formation_energy_eV_per_atom": -1.716, "band_gap_eV": 5.31, "least_direct_gap_eV": 5.31, "magnetic_order": "none"}, "structure": {"cell": {"a": 5.915}, "sites": [["Na", "4a", 0, 0, 0], ["Br", "4b", 0.5, 0.5, 0.5]], "relaxed_in": "HSEsol", "starting_structure": "a measured one from the Crystallography Open Database", "before_relaxation": {"space_group": "Fm-3m", "cell": {"a": 5.974}, "sites": [["Na", "4a", 0, 0, 0], ["Br", "4b", 0.5, 0.5, 0.5]]}}, "measured": ["Measured at 305 K: a = 5.974 Å (Deshpande, Acta Crystallographica, 1961; COD 9007464). The relaxed volume is 2.9% smaller."], "notes_on_the_results": {"notes": ["Relaxed NaBr: space group Fm-3m, 2 atoms in the primitive cell, 25.87 Å³ per atom, 3.30 g/cm³", "Neighbours: Na has 6 Br at 2.96 Å [NaBr₆ octahedron]. Br has 6 Na at 2.96 Å.", "Formation energy: −1.716 eV per atom, from bcc Na (space group Im-3m) and solid Br₂ (space group Cmce).", "Magnetism: no moments.", "r²SCAN had relaxed the crystal to 26.33 Å³ per atom.", "Band gap (HSEsol): 5.31 eV, direct, at Γ. On this structure r²SCAN's gap is 5.04 eV, and direct."]}, "run_times": {"this_calculation": ["r²SCAN single point, 4 runs (2 atoms): from 1 s (9×9×9 k-mesh) to 3 s (6×6×6 k-mesh, spin-polarised) on 4 vCPUs, summing to 6 s.", "r²SCAN relaxation (2 atoms, 6×6×6 k-mesh, 2 steps): 2 s on 4 vCPUs (Intel Xeon 6975P-C).", "HSEsol relaxation (2 atoms, 4×4×4 k-mesh, 4 steps): 23 s on 16 vCPUs (Intel Xeon).", "r²SCAN single point with band energies, 2 runs (2 atoms, 6×6×6 k-mesh): 1 s (bands at 2 k-points) and 2 s (bands at 45 k-points) on 4 vCPUs (Intel Xeon).", "HSEsol single point with band energies (2 atoms, 5×5×5 k-mesh, bands at 1 k-point): 2 s on 16 vCPUs (Intel Xeon).", "Together these used 7.4 vCPU-minutes."]}}